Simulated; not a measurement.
{"formula": "Y2Ni4As3P", "space_group": "P-4m2", "property": "Bader charges", "method": {"name": "r²SCAN, with Bader's analysis of the density", "program": "our DFT code", "known_error": "In our tests on over 100 crystals, our DFT code's and VASP's mean charges of an element differed by 0.01 e in the median, and by about 0.3 e at most, in perchlorates, where our DFT code's match a calculation with all the electrons."}, "notes": ["Sites are numbered by element in the order of the structure's list, and are given only where an element's atoms differ by 0.05 e or more.", "A Bader charge is not an oxidation state: in a salt it's usually smaller, and in an alloy it also counts how the atoms share the space.", "Our own script averages the atoms' charges, and gives any maximum of the density on a bond between two like atoms of a non-metal or metalloid to those atoms.", "Electrons between the atoms, as in an electride, count as an atom's unless the density has a maximum there."], "values": {"mean_charges_e": {"Y": 1.76, "Ni": -0.19, "As": -0.7, "P": -0.68}, "charges_of_unlike_sites_e": {"Ni1": -0.16, "Ni2": -0.16, "Ni3": -0.22, "As1": -0.45, "As2": -0.82}, "mean_basin_volumes_Å3": {"Y": 14.8, "Ni": 12.9, "As": 19.0, "P": 16.9}}, "structure": {"cell": {"a": 4.1, "c": 9.21}, "sites": [["Y", "2g", 0, 0.5, 0.2534], ["Ni", "1a", 0, 0, 0], ["Ni", "1b", 0.5, 0.5, 0], ["Ni", "2g", 0, 0.5, 0.613], ["As", "1c", 0.5, 0.5, 0.5], ["As", "2g", 0, 0.5, 0.8676], ["P", "1d", 0, 0, 0.5]], "relaxed_in": "r²SCAN", "starting_structure": "a calculated one from the Alexandria database"}, "ground_state": {"method": "r²SCAN", "program": "our DFT code", "energy_above_hull_meV_per_atom": 77, "magnetic_order": "none"}, "run_times": {"this_property": ["Our DFT code, r²SCAN single point with Bader charges (10 atoms, 576 k-points): 50 s on 4 vCPUs (AMD EPYC)."]}}